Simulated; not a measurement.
{"title": "Diffusion of In through Mo₃Al, by Mo vacancies", "series": ["Guests in Mo₃Al, on the Mo site", "In in intermetallic compounds, on a host atom's site"], "method": "Plane-wave PAW DFT in our DFT code, in a neutral periodic cell of the ideal crystal, of fixed size, at 0 K, with no zero-point energy or spin–orbit coupling. The learned potential PET-MAD-S 1.6 proposed starting structures, and gives none of the values. r²SCAN relaxed them with quicker settings: a 2×2×2 k-mesh, a smearing of 0.2 eV, coarser grids, larger cores for a host's late metals, and plane waves that fade out around 390 eV. r²SCAN's energies are single points at those structures, on a 5×5×5 mesh (interpolated from a coarser one) with that cutoff at 450 eV and a search for lower electronic and magnetic states, and are extrapolated from a smearing of 0.1 eV to none. PBEsol, RPBE and optB86b-vdW gave single points on the coarse mesh, with spin only where r²SCAN has moments and with those structures stretched to each one's own lattice, and take r²SCAN's correction for the mesh.", "search": "The potential found 12 forms and tried 71 paths between them. r²SCAN then made 13 relaxations, screened the saddles that could matter by single points, and made 5 climbing-image elastic bands, from bent starts. No saddle's vibrations were calculated. The search allows one vacancy, within 4.7 Å of the guest, and at most one host atom on a wrong site, so it leaves out clusters of vacancies. This is diffusion through the perfect lattice, while in a real film grain boundaries are often much faster.", "definitions": "The migration barrier is the highest saddle of the lowest path found on which the guest can travel without end, over the defect's lowest form. The pair has to travel as a whole, so the vacancy must also get round the guest, or leave it and come back. A binding energy is positive where the two attract. The activation energies are the highest saddle over the lone guest on its site, with and without the cost of making the vacancy, and hold at low temperature while few guests are paired. But where a vacancy costs less than the binding energy, most guests on these sites are paired in equilibrium, so the one with equilibrium vacancies counts from the pair, and equals the migration barrier. Clusters aren't allowed for. A guest that prefers another sort of site has to pay that difference too. A removed host atom goes to a reservoir at either of two limits. Each is where the host meets that pure element (body-centred cubic Mo; face-centred cubic Al) or, if that comes first, where the other element's vacancies cost nothing. Each method has its own limits, which are named as in r²SCAN. These are outer bounds, which ignore antisites, the host's other compounds and any that the guest would form. A relaxation volume is by how much the defect would swell a free crystal, and directions are on the conventional cell's three axes.", "known_errors": "Against measurements, the main method's activation energies with equilibrium vacancies, taken at a pure element's chemical potential or midway between the two and not at these records' narrower limits, were 51% off on average (2.25 eV, and at worst 101% too high, for Mo in MoSi₂) for 10 cases in TiC, ZrC, NbC, NiAl, MoSi₂, TiSi₂, CoSi₂ and TiN, and 9 were too high. That misses our mark for the values. The other functionals erred alike. The cell's size and the search's limits explain a part. The rest, which wasn't tested, is probably that real samples are off stoichiometry, and diffuse by clusters of defects or along boundaries. So diffusion in a real film may be many decades faster. The barrier wasn't checked apart from the other terms. In tests, a final mesh 1.6 times as dense moved 9 barriers by 0.01 eV on average (0.4% of their size, and 0.03 eV at most), and 21 vacancies' formation energies by 0.03 eV on average (1.4% of their size, and 0.13 eV at most). Cells of twice the size moved 14 barriers by 0.09 eV on average (3.0% of their size, and 0.39 eV at most), and 12 vacancies' formation energies by 0.07 eV on average (2.3% of their size, and 0.29 eV at most). VASP in our DFT code's place moved 7 barriers by 0.01 eV on average (0.3% of their size, and 0.02 eV at most), and 4 vacancies' formation energies by 0.01 eV on average (0.3% of their size, and 0.02 eV at most). The search can miss a lower path or form. Of 53 routes that a test searched again, twice as hard and with other potentials, 4 ended with a saddle or a resting form over 0.1 eV lower, and 2 with one that much higher, by up to 23% of the barrier. Binding energies are less sure in proportion. The denser mesh moved 7 of them by 0.03 eV on average (9% of their size, and 0.06 eV at most), and the larger cells moved 10 by 0.04 eV (10%, and 0.14 eV at most).", "doubts": ["Some of these results are doubtful; see the notes after them."], "host": {"name": "Mo₃Al", "structure": "Cr₃Si type (A15)", "space_group": "Pm-3n (223)", "r²SCAN lattice constants, Å": [4.947, 4.947, 4.947], "r²SCAN bulk modulus, GPa": 235, "supercell": "128 sites, at least 13.99 Å from their images", "formation energy, eV per atom": {"r²SCAN": -0.26, "PBEsol": -0.24, "RPBE": -0.23, "optB86b-vdW": -0.23}, "r²SCAN mean Bader charges, e": {"Mo": -0.39, "Al": 1.18}, "r²SCAN chemical potentials, in eV from the pure elements'": {"Mo-rich": {"Mo": 0.0, "Al": -1.03}, "Al-rich": {"Mo": -0.34, "Al": 0.0}}}, "values": {"migration barrier, eV": {"r²SCAN": 4.12, "PBEsol": 4.1, "RPBE": 3.85, "optB86b-vdW": 3.95}, "vacancy's formation energy, eV": {"against pure Mo": {"r²SCAN": 3.36, "PBEsol": 3.35, "RPBE": 3.05, "optB86b-vdW": 3.2}, "Mo-rich": {"r²SCAN": 3.36, "PBEsol": 3.35, "RPBE": 3.05, "optB86b-vdW": 3.2}, "Al-rich": {"r²SCAN": 3.02, "PBEsol": 3.03, "RPBE": 2.74, "optB86b-vdW": 2.9}}, "activation energy with equilibrium vacancies, eV": {"Mo-rich": {"r²SCAN": 5.86, "PBEsol": 5.81, "RPBE": 5.34, "optB86b-vdW": 5.54}, "Al-rich": {"r²SCAN": 5.52, "PBEsol": 5.49, "RPBE": 5.03, "optB86b-vdW": 5.23}}, "binding energy of the lowest pair, eV": {"r²SCAN": 1.62, "PBEsol": 1.64, "RPBE": 1.57, "optB86b-vdW": 1.62}, "activation energy at a fixed concentration of vacancies, eV": {"r²SCAN": 2.5, "PBEsol": 2.46, "RPBE": 2.29, "optB86b-vdW": 2.33}, "r²SCAN binding energy of a pair 4.63 Å apart, partly with the quicker settings, eV": 0.07, "the path's highest hop that moves the guest": {"in which": "the guest moves 2.97 Å", "its top over the lowest pair, eV": {"r²SCAN": 2.7, "PBEsol": 2.66, "RPBE": 2.48, "optB86b-vdW": 2.56}}, "directions": "That barrier is for travel along [0 1 0] or any equivalent. A vacancy that goes further than 4.7 Å from the guest wasn't tried, and might open more directions at that barrier.", "migration barrier in all three dimensions (an upper bound), eV": {"r²SCAN": 4.42, "PBEsol": 4.45, "RPBE": 4.17, "optB86b-vdW": 4.29}, "agreement": "r²SCAN, PBEsol, RPBE and optB86b-vdW put the migration barrier from 3.85 to 4.12 eV, a spread of 7% of r²SCAN's value."}, "rates": {"about": "Each is log₁₀ of a rate in s⁻¹, as ν exp(−E/kT) with that functional's energy. ν is 4.5 THz, the frequency in a sine-shaped well of the limiting hop's r²SCAN height, length and mass. That leaves out the entropy and the number of equivalent hops, which can add two or more decades, and an error of 0.1 eV is 0.75 decades at 400 °C.", "one pair's passages over the highest saddle": {"100 °C": {"r²SCAN": -43.1, "PBEsol": -42.7, "RPBE": -39.4, "optB86b-vdW": -40.7}, "400 °C": {"r²SCAN": -18.2, "PBEsol": -18.0, "RPBE": -16.2, "optB86b-vdW": -16.9}, "800 °C": {"r²SCAN": -6.7, "PBEsol": -6.6, "RPBE": -5.5, "optB86b-vdW": -5.9}}}, "the lowest form, in r²SCAN": {"form": "The guest is on a site of Mo, 0.39 Å from its centre. Empty site: Mo (2.1 Å from the guest).", "guest's nearest atoms' distances, Å": {"Al": [2.7, 2.7, 2.97, 2.97], "Mo": [2.88, 2.96, 2.96, 2.96, 2.96, 3.21, 3.21, 3.21, 3.21]}, "guest's Bader charge, e": -0.21, "guest's Bader volume, Å³": 20.4, "guest's moment, μB": 0.0, "relaxation volume, Å³": 0.8, "atoms around the guest (x y z from it, Å)": "Al -0.91 0.00 2.55; Al -0.91 0.00 -2.55; Mo 2.88 0.00 0.00; Mo -0.84 2.55 -1.24; Mo -0.84 2.55 1.24; Mo -0.84 -2.55 1.24; Mo -0.84 -2.55 -1.24; Al 1.64 2.47 0.00; Al 1.63 -2.48 0.00; Mo 1.63 1.24 -2.47; Mo 1.63 -1.24 -2.47; Mo 1.63 -1.24 2.47; Mo 1.63 1.24 2.47"}, "the highest saddle, in r²SCAN": {"on a hop in which": "an atom of Mo moves 3.2 Å", "that atom's nearest atoms' distances, Å": {"Al": [2.41, 2.54], "Mo": [2.45, 2.52, 2.93], "In": [2.67]}, "guest's nearest atoms' distances, Å": {"Mo": [2.67, 2.67, 2.93, 2.94, 2.99, 3.08, 3.1, 3.17, 3.19], "Al": [2.73, 2.74, 2.92, 2.97]}, "guest's Bader charge, e": -0.35, "guest's Bader volume, Å³": 19.3, "guest's moment, μB": 0.0, "relaxation volume, Å³": 5.6, "atoms around the guest (x y z from it, Å)": "Mo -2.12 1.40 0.81; Mo 2.67 0.18 0.07; Al -1.20 0.16 -2.45; Al 1.38 -2.36 0.05; Al -1.09 0.04 2.70; Mo -1.13 -2.41 -1.21; Mo -1.14 -2.38 1.29; Al 1.31 2.66 0.08; Mo 1.34 -1.09 -2.44; Mo 1.34 1.41 -2.40; Mo 1.39 -1.10 2.54; Mo -1.20 2.71 -1.13; Mo 1.35 1.39 2.53"}, "path": {"about": "Energies here are r²SCAN's with the quicker settings, over form A, which is the lowest with the final ones. These hops can be repeated without end, and each round advances the guest by 2.47 Å along [0 1 0] on average.", "forms": {"A": {"energy, eV": 0.0, "form": "The guest is on a site of Mo, 0.39 Å from its centre. Empty site: Mo (2.1 Å from the guest)."}, "B": {"energy, eV": 1.15, "form": "The guest is on a site of Mo, 0.03 Å from its centre. Empty site: Mo (3.0 Å from the guest)."}}, "hops": [{"from": "A", "to": "B", "in which": "an atom of Mo moves 3.2 Å", "top, eV": 4.08}, {"from": "B", "to": "B", "in which": "the guest moves 2.97 Å", "top, eV": 2.68}, {"from": "B", "to": "A", "in which": "an atom of Mo moves 3.2 Å", "top, eV": 4.08}]}, "notes_on_the_results": {"doubts": ["A host atom's hop limits the path, and atoms can take wrong sites well under its top. Cycles with two host atoms on wrong sites weren't tried, so the barrier is an upper bound."]}, "run_times": ["r²SCAN relaxation of the perfect supercell, in our DFT code (128 atoms): 73 s on 16 vCPUs (AMD EPYC).", "r²SCAN single points at the full cutoff, on the fine mesh with a search for lower electronic states, and on the coarse mesh, in our DFT code, 7 runs (127 to 128 atoms): 38 to 69 s each on one H100.", "single points in PBEsol, RPBE, optB86b-vdW, in our DFT code, 4 runs (127 to 128 atoms): 11 to 35 s each on one H100.", "relaxations of a reference crystal or molecule in each functional, in our DFT code, 8 runs (1 to 8 atoms): 5 to 21 s each on 8 vCPUs (AMD EPYC).", "a search for forms and paths with the learned potential PET-MAD-S 1.6, which only proposes structures (127 atoms): 1,109 s on 8 vCPUs (AMD EPYC).", "a stretch of the search for the lowest path, which is many r²SCAN relaxations and elastic bands, in our DFT code (127 atoms): 162 s on one H100.", "a search for single sites' forms with the learned potential PET-MAD-S 1.6, which only proposes structures, 2 runs (127 to 128 atoms): 101 to 300 s each on 4 vCPUs (AMD EPYC).", "r²SCAN relaxations of one site, in our DFT code, 2 runs (127 to 128 atoms): 187 to 239 s each on 8 vCPUs (AMD EPYC, AMD EPYC 9755)."]}